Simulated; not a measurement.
{"formula": "Ni3RuSi4", "space_group": "Pm", "property": "electric field gradients and quadrupole couplings", "method": {"name": "r²SCAN", "program": "our DFT code", "known_error": "In our tests on 74 crystals, 83 quadrupole couplings of various elements lay typically 10% from the measured ones, and within 25% four times in five, though small ones can be far off."}, "notes": ["The gradients are for atoms at rest. Vzz is the tensor's principal value of largest size. A coupling is the size of eQVzz/h, for the isotope's tabulated quadrupole moment Q (Stone, IAEA, INDC(NDS)-0833, 2021). A site's number counts its element's sites in the structure's order."], "caution": "Some of these results are doubtful; see the notes after them.", "values": {"sites": {"Ni1": {"Vzz_1e21_V_per_m2": -2.58, "asymmetry": 0.56, "Vzz_axis": "along c", "isotope": "61Ni", "quadrupole_coupling_size_MHz": 10.1, "highest_NQR_line_MHz": 5.31}, "Ni2": {"Vzz_1e21_V_per_m2": -2.2, "asymmetry": 0.87, "Vzz_axis": "at 17° to its shortest bond (to Si)", "isotope": "61Ni", "quadrupole_coupling_size_MHz": 8.61, "highest_NQR_line_MHz": 4.82}, "Ni3": {"Vzz_1e21_V_per_m2": 0.97, "asymmetry": 0.53, "Vzz_axis": "along c", "isotope": "61Ni", "quadrupole_coupling_size_MHz": 3.81, "highest_NQR_line_MHz": 1.99}, "Ru": {"Vzz_1e21_V_per_m2": 8.1, "asymmetry": 0.86, "isotope": "101Ru", "quadrupole_coupling_size_MHz": 90.1, "highest_NQR_line_MHz": 24.4}, "Si1": {"Vzz_1e21_V_per_m2": 1.83, "asymmetry": 0.7}, "Si2": {"Vzz_1e21_V_per_m2": -3.9, "asymmetry": 0.34}, "Si3": {"Vzz_1e21_V_per_m2": -2.56, "asymmetry": 0.64}, "Si4": {"Vzz_1e21_V_per_m2": -4.96, "asymmetry": 0.13}}}, "structure": {"cell": {"a": 5.389, "b": 3.056, "c": 5.982, "beta": 89.87}, "sites": [["Ni", "1a", 0, 0, 0], ["Ni", "1a", 0.4945, 0, 0.1054], ["Ni", "1b", 0.5053, 0.5, 0.4893], ["Ru", "1b", 0.0048, 0.5, 0.6107], ["Si", "1a", 0.3228, 0, 0.7377], ["Si", "1a", 0.814, 0, 0.3542], ["Si", "1b", 0.1833, 0.5, 0.2323], ["Si", "1b", 0.6838, 0.5, 0.8737]], "relaxed_in": "r²SCAN", "starting_structure": "a calculated one, made by putting other elements into a structure from the Materials Project or the Crystallography Open Database and relaxing it with the learned potential PET-OMat"}, "ground_state": {"method": "r²SCAN", "program": "our DFT code", "energy_above_hull_meV_per_atom": 7, "magnetic_order": "none"}, "notes_on_the_results": {"notes": ["By Löwdin's projections, Ni1's d orbitals hold 8.88 electrons, and dxy + dx²−y² − (dxz + dyz)/2 − dz² is +0.06, with z along the axis of Vzz; Ni2's d orbitals hold 8.88 electrons, and dxy + dx²−y² − (dxz + dyz)/2 − dz² is −0.03, with z along the axis of Vzz; Ni3's d orbitals hold 8.87 electrons, and dxy + dx²−y² − (dxz + dyz)/2 − dz² is +0.04, with z along the axis of Vzz. These counts move charge from anions to cations, so they compare only between sites with like neighbours, and to about 0.03 electron. A positive imbalance makes Vzz more positive, but uneven p orbitals, which aren't counted, often outweigh it.", "The gradient at Ni1, Ni2 and Ni3 is less sure than the known error says. In our repeats of gradients over 0.3 × 10²¹ V/m² that passed our other checks, our DFT code's and VASP's sizes differed by over a quarter at 17 of 48 sites of Ni and 12 of 44 of Ir, against 4% of all others.", "At Ru, Si1, Si2, Si3 and Si4, a coarser mesh of k-points may change the gradient by up to a quarter, or by 0.04 × 10²¹ V/m² where it is small.", "Where the asymmetry is near 1, Vzz's sign and axis say little."]}, "run_times": {"this_property": ["Our DFT code, r²SCAN single point with electric field gradients, 2 runs (8 atoms): 30 s (1,872 k-points) and 64 s (3,960 k-points) on 16 vCPUs (AMD EPYC).", "Our DFT code, r²SCAN single point (8 atoms, 864 k-points): 24 s on 16 vCPUs (AMD EPYC).", "Together these used 31 vCPU-minutes."]}}